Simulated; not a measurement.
{"material": "amorphous W₆₀Zr₂₆Ta₁₄", "nominal_atomic_percent": {"Ta": 14.0, "W": 60.0, "Zr": 26.0}, "how_its_cells_were_made": "The learned potential PET-MAD-S 1.6 cooled 6 melts of about 100 atoms (starting temperature 2800 to 3200 K) at 22 to 25 K/ps, with its pressure corrected to DFT's, to 45% of their starting temperature, and then to 300 K in a few ps. VASP, in r²SCAN at one k-point, without spin, then relaxed each glass's atoms and volume at 0 K. So fast a quench leaves more disorder than a real glass has, and the composition may really crystallise or unmix.", "cells": 6, "density": {"method": "The volume that VASP's r²SCAN gave after the learned potential's quench.", "known_error": "Against 31 measured amorphous metals it was 3% high on average, and its root-mean-square error in a change was 9%.", "g_per_cm3": 14.4}, "resistivity": {"method": "Calculated by the Kubo–Greenwood formula, in r²SCAN without spin, by our plane-wave PAW DFT code, at 500 eV on a shifted 3×3×3 mesh. The formula's delta function is broadened to a half-width of 0.1 eV at 1/e of its height. The cells' conductivities are averaged over the axes and then over the cells. The structure is VASP's relaxed one, with no thermal motion, so the temperature enters only by the Fermi function. Spin–orbit coupling, localisation beyond the cell, and a real sample's impurities, voids and surfaces are left out.", "known_error": "It narrowly missed our bar on 93 measured amorphous metals with under 40% of Mn, Fe and Co. It was about 10% low on average, and the root-mean-square error of the logarithm was 26% (32% among films), against 53% for one constant. By a split made afterwards, the 71 that are based on transition metals give 21% against 28%, with 83% of clearly different pairs in the right order, where our bar is 85%. All ten that measure over 300 µΩ cm came out at 0.4 to 0.7 of that. Only one of the 93 held nitrogen, and none was a boride or phosphide of an early transition metal.", "numerical_tests": "In tests on other cells, a 4×4×4 mesh moved seven resistivities by −2 to +7%. In PBEsol, 200 atoms moved three glasses' by about 1%, and raised a better conductor's by 19%. Our own sum on VASP's matrix elements agreed within 3% in three cells, in r²SCAN and PBEsol.", "cautions": ["Some of these results are doubtful; see the notes after them."], "at_300_k_microohm_cm": 151.0, "its_standard_error_over_the_cells": 4.0, "by_cell_microohm_cm": {"1": 152.0, "2": 148.0, "3": 161.0, "4": 135.0, "5": 152.0, "6": 161.0}, "at_other_broadenings_microohm_cm": {"0.05 eV": 154.0, "0.2 eV": 147.0, "0.4 eV": 142.0}, "notes_on_the_results": {"cautions": ["In cells 1, 3 and 5, the program found no broadening at which the conductivity is level at 300 K.", "Among the checked alloys that were calculated at 100 to 200 µΩ cm, one constant did as well as this method (22%), so a small difference from another such alloy may not be real."]}}, "thermal_conductivity": {"method": "The electrons' part is from the same Kubo–Greenwood sums, in r²SCAN without spin, by our plane-wave PAW DFT code. The vibrations' part is by the harmonic theory of Allen and Feldman, in r²SCAN without spin, by our plane-wave PAW DFT code. That relaxed the atoms of cells 1 and 2 again, and found the force constants by perturbation theory, at 500 eV and Γ with the levels smeared by 0.2 eV. They were interpolated to 4×4×4 wavevectors, and the theory's delta function was given a standard deviation of 0.44 meV. The structure is frozen at every temperature. Anharmonicity and the long free paths of sound waves are left out.", "known_error": "It failed our check on 17 totals from laboratories, with a root-mean-square error of the logarithm of 44%, against 42% for a guess from one resistivity for all. Without one paper's three Fe–Sn films, whose values are indirect, those are 27 and 39%. By a split made afterwards, the seven non-magnetic ones, all bulk glasses of Zr or Pd, give 9 and 15%, but are too few to judge by. The electrons' part has the resistivity's error. In five non-magnetic glasses the vibrations' part was 0.4 to 0.8 of what the measured total leaves after the Wiedemann–Franz law. Only room temperature was compared.", "total_at_300_k_w_per_m_k": 5.43, "electrons_part_at_300_k_w_per_m_k": 4.88, "their_lorenz_number_v2_per_k2": 2.46e-08, "vibrations_part_at_300_k_w_per_m_k": 0.54, "total_by_temperature_w_per_m_k": {"100 K": 2.07, "150 K": 2.94, "200 K": 3.77, "250 K": 4.6, "300 K": 5.43, "400 K": 7.1, "500 K": 8.8, "600 K": 10.5}}, "thermopower": {"method": "The same Kubo–Greenwood sums, in r²SCAN without spin, by our plane-wave PAW DFT code.", "known_error": "It isn't converged in the mesh or the broadening, and halving or doubling that flipped its sign in about a third of 270 alloys. In three papers' nine glasses, eight of them based on Ca or Ga, its sign was right, and its root-mean-square error was 4 µV/K, against 6 for guessing zero. It didn't follow their changes with composition.", "at_300_k_microvolt_per_k": 1.8, "its_standard_error_over_the_cells": 1.0, "at_other_broadenings_microvolt_per_k": {"0.05 eV": 2.2, "0.2 eV": 1.9}}, "density_of_states": {"method": "Our sums over the same levels, in r²SCAN without spin, by our plane-wave PAW DFT code, each broadened by exp(−x²/s²) with s = 0.15 eV, and counting both spins.", "known_error": "It wasn't checked against measurements. A measured Sommerfeld coefficient is larger than the bare one, by the electrons' coupling to vibrations and spins.", "at_the_fermi_level_per_ev_and_atom": 0.8, "bare_sommerfeld_coefficient_mj_per_k2_and_mole_of_atoms": 1.9, "by_depth_below_the_fermi_level_per_ev_and_atom": {"0.5 eV": 0.93, "1 eV": 1.09, "1.5 eV": 1.23, "2 eV": 1.32, "2.5 eV": 1.25, "3 eV": 0.9, "3.5 eV": 0.73, "4 eV": 0.78, "4.5 eV": 0.73, "5 eV": 0.54, "5.5 eV": 0.27, "6 eV": 0.15, "6.5 eV": 0.12, "7 eV": 0.09, "7.5 eV": 0.06, "8 eV": 0.06}}, "thermodynamics": {"method": "Our harmonic sums over the modes of cells 1 and 2, in r²SCAN without spin, by our plane-wave PAW DFT code, at constant volume and with no part for electrons or spins.", "known_error": "They weren't checked against measurements. They leave out anharmonicity, expansion, the glass transition and the configurational entropy.", "heat_capacity_j_per_g_k": {"100 K": 0.114, "150 K": 0.135, "200 K": 0.144, "250 K": 0.148, "300 K": 0.151, "400 K": 0.153, "500 K": 0.154, "600 K": 0.155}, "vibrational_entropy_at_300_k_j_per_k_and_mole_of_atoms": 38.7, "zero_point_energy_mev_per_atom": 25.0}, "run_times": ["r²SCAN ground state and Kubo–Greenwood sums in our DFT code, 6 runs (100 atoms): 372 to 420 s each on 16 vCPUs (AMD EPYC).", "r²SCAN relaxation, perturbation theory and Allen–Feldman sums in our DFT code, 2 runs (100 atoms): 955 to 1,013 s each on 16 vCPUs (AMD EPYC)."]}